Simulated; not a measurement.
{"formula": "La2Co3ZnGe4", "space_group": "P-4m2", "property": "magnetic moments under pressure", "method": {"name": "r²SCAN, from cells of slightly less and more volume with the shape and atoms relaxed, at 0 K", "program": "dft", "known_error": "In our tests of r²SCAN on three strongly magnetic metals, the net moment's fall with pressure was within 12% of the measured one in two of them, but three times too small in YFe₂, and in 29 crystals whose d ln m/d ln V was 1 or more, another meta-GGA found no magnetic order in half, and typically differed by a factor of two in the rest."}, "notes": ["The remaining notes are on the crystal's structure and ground state.", "r²SCAN puts the magnetic metals Cr, Fe and Co too low in energy beside many of their compounds, so one that has been made can seem unstable, most of all where that element is among its competing phases.", "r²SCAN can give a metal moments that are too large, or that the real one lacks, and can choose the wrong order."], "caution": "Some of these results are doubtful; see the notes after them.", "structure": {"cell": {"a": 4.214, "c": 9.966}, "sites": [["La", "2g", 0, 0.5, 0.258], ["Co", "1a", 0, 0, 0], ["Co", "2g", 0, 0.5, 0.6147], ["Zn", "1b", 0.5, 0.5, 0], ["Ge", "1c", 0.5, 0.5, 0.5], ["Ge", "1d", 0, 0, 0.5], ["Ge", "2g", 0, 0.5, 0.8532]], "relaxed_in": "r²SCAN", "starting_structure": "a calculated one from the Alexandria database"}, "values": {"log_moment_slope_with_log_volume": 0.63, "hydrostatic_bulk_modulus_GPa": 105}, "ground_state": {"method": "r²SCAN", "program": "dft", "energy_above_hull_meV_per_atom": 49, "magnetic_order": "antiferromagnetic"}, "notes_on_the_results": {"notes": ["With 2% less and more volume (steps of 0.02 in ln V), and the shape and atoms relaxed, in the same magnetic order, the pressure changes by +2.19 and −2.01 GPa, which is a bulk modulus of 105 GPa. Each 1% of volume changes a by 0.36% and c by 0.28%.", "The integral of the spin density's size, which is 0.22 μB per atom, changes by −1.39% when squeezed and by +1.13% when stretched, so d ln m/d ln V is 0.63.", "Its elastic constants didn't settle whether the structure is mechanically stable, and these results are for it with its symmetry kept."]}, "run_times": {"this_property": ["r²SCAN relaxation in a fixed cell, 5 runs (20 atoms, 243 k-points, spin-polarised): from 57 s (1 step) to 3.9 min (3 steps) on 16 vCPUs, summing to 11 min."]}}